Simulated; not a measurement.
{"formula": "La2Pu2O7", "space_group": "Fd-3m", "property": "refractive index and optical absorption", "method": {"name": "r²SCAN by independent particles, moved to HSE06's gap, without excitons, local fields, phonons or spin–orbit coupling", "program": "dft", "known_error": "We have no test on magnets, and in our tests on 54 other crystals with direct gaps over 1.2 eV, it missed the refractive index measured below the gap by 3% on average."}, "notes": ["Spin–orbit coupling, which is left out, splits a partly filled f shell, and may change the gap and this spectrum markedly.", "The onsets share the error of HSE06's gap. We have no test on such magnets, and in our tests on four magnetic dioxides of actinides HSE06 missed the measured gap by 0.3 eV on average.", "The remaining notes are on the crystal's structure and ground state.", "A partly filled 5f shell has several states in r²SCAN, and a calculation can end in one that is up to 0.1 eV per atom above the lowest, with another gap and another ranking of the magnetic orders.", "r²SCAN puts the filled 5f levels of plutonium too high and the empty ones too low, so the real gap may be much wider than r²SCAN's, as it was by 1.5 to 2 eV in our tests of three dioxides.", "The ground state's two gaps alone don't show whether spin–orbit coupling has inverted the bands.", "With spin–orbit coupling a gap in r²SCAN is usually too narrow, unless the bands are inverted, so it needn't be nearer the real one than the gap without.", "r²SCAN can choose the wrong magnetic order, or give one to a crystal that really has none."], "caution": "Some of these results are doubtful; see the notes after them.", "values": {"refractive_index_at_long_wavelengths": 2.08, "electronic_permittivity": 4.34, "refractive_index_at_589_nm": 2.15, "abbe_number": 18, "onset_of_direct_absorption_at_1_per_μm_eV": 3.09, "onset_above_band_gap_eV": 0.14, "onset_of_direct_absorption_at_10_per_μm_eV": 3.53, "direct_absorption_at_589_nm_per_μm": 0, "efficiency_of_an_ideal_solar_cell_0.5_μm_thick_by_direct_absorption_percent": 3.7}, "structure": {"origin_choice": 2, "cell": {"a": 11.136}, "sites": [["La", "16c", 0, 0, 0], ["Pu", "16d", 0.5, 0.5, 0.5], ["O", "8a", 0.125, 0.125, 0.125], ["O", "48f", 0.407, 0.125, 0.125]], "relaxed_in": "r²SCAN", "starting_structure": "a calculated one from the Alexandria database"}, "ground_state": {"method": "r²SCAN", "program": "dft", "energy_above_hull_meV_per_atom": 19, "magnetic_order": "ferromagnetic", "kind_of_order_is_decided_in_this_method": false}, "notes_on_the_results": {"notes": ["Every transition is moved up by 2.20 eV, which makes the least direct gap 2.96 eV, as in HSE06. That is also its band gap.", "The transition across r²SCAN's least direct gap, at Γ, is forbidden or nearly so: its Kane energy 2|p|²/m is under 0.01 eV. No transition at that point up to 3.0 eV higher has a mean Kane energy of 1 eV.", "The polarisations' onsets lie close together: their spread, from where one reaches 1 per μm to where all do, is 0.05 eV.", "Up to 10 eV, the mean ε₂, smoothed by 0.1 eV, has peaks of 2.3 at 4.0 eV and 5.2 at 8.4 eV.", "Sunlight (AM1.5G) offers 2.1 mA/cm² above the band gap of 2.96 eV, of which a film 500 nm thick on a mirror, with no reflection at its front, absorbs 1.5. With only the radiative loss of a perfect absorber with that gap, a film's efficiency would be 3.7%. That is as uncertain as the absorption near the edge.", "The shift exceeds the gap that it corrects, so the strength of the absorption near the edge is uncertain. Where that absorption is strong, the index is uncertain too, even at long wavelengths. In a magnet one shift for all transitions is crude, and those within an ion's own shell, which colour many such crystals, are missing. Its magnetic order, with its orbitals, has less symmetry than the given structure, and so adds to any difference between polarisations. Domains, or warmth, would average that part out. With Pu, spin–orbit coupling could lower the edge by anything from almost nothing to about 1.2 eV, and no value from this spectrum is corrected for that. If p, d or f levels of Pu form a band edge, spin–orbit coupling mixes them, which can brighten a weak or forbidden transition, though not one that parity forbids. r²SCAN misplaces the f levels of La and Pu, so the transitions from or to them are unreliable.", "The order of its spins splits polarisations that the given structure makes alike, so the spread of the onsets is unsure, and the birefringence may owe something to that order.", "The remaining notes are on the crystal's structure and ground state.", "The ground state's moments on plutonium are the spins alone, without the orbital moments that spin–orbit coupling brings. The real moments on plutonium, and their order, may be quite different, or they may vanish.", "The magnetic order is undecided, since the lowest states are too close to rank with confidence.", "The gap depends on the order: in r²SCAN and on the same k-points, another state, with a net moment of 4.0 μB per formula unit, has a gap that is 0.21 eV wider.", "A distortion to a lower symmetry shifts atoms by up to 0.02 Å, which is averaged out in the structure that is given."]}, "run_times": {"this_property": ["HSE06 single point with band energies, 2 runs (22 atoms, 3×3×3 k-mesh, bands at 3 k-points, spin-polarised): 6.1 to 6.8 min each on 16 vCPUs (Intel Xeon).", "PBEsol+U single point, 2 runs (22 atoms, 2×2×2 k-mesh, spin-polarised): 18 to 39 s each on 4 vCPUs (Intel Xeon).", "PBEsol+U search for the lowest filling of the orbitals (22 atoms, 2×2×2 k-mesh, spin-polarised, light settings): 3.0 min on 4 vCPUs (Intel Xeon).", "r²SCAN single point with independent-particle optics, 2 runs (22 atoms, 5×5×5 k-mesh, spin-polarised): 3.0 min (1 k-point for the optics, 126 empty bands) and 28 min (168 empty bands, k·p interpolation between the k-points) on 16 vCPUs (Intel Xeon).", "Together these used 12 vCPU-hours."]}}